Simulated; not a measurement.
{"formula": "Ga2(TeO3)3·3H2O", "space_group": "R3c", "property": "Bader charges", "method": {"name": "r²SCAN, with Bader's analysis of the density", "program": "our DFT code", "known_error": "In our tests on over 100 crystals, our DFT code's and VASP's mean charges of an element differed by 0.01 e in the median, and by about 0.3 e at most, in perchlorates, where our DFT code's match a calculation with all the electrons."}, "notes": ["A Bader charge is not an oxidation state: in a salt it's usually smaller, and in an alloy it also counts how the atoms share the space.", "Our own script averages the atoms' charges, and gives any maximum of the density on a bond between two like atoms of a non-metal or metalloid to those atoms.", "The values leave out spin–orbit coupling.", "The remaining notes are on the crystal's structure and ground state.", "The gap in r²SCAN is typically 20 to 30% too narrow, by our tests."], "structure": {"cell": {"a": 9.426, "c": 19.971}, "sites": [["Ga", "6a", 0, 0, 0], ["Ga", "6a", 0, 0, 0.2449], ["H", "18b", 0.038, 0.4534, 0.1151], ["H", "18b", 0.1034, 0.1854, 0.393], ["Te", "18b", 0.1488, 0.3882, 0.2865], ["O", "18b", 0.0433, 0.1819, 0.4337], ["O", "18b", 0.0364, 0.1915, 0.7992], ["O", "18b", 0.177, 0.4785, 0.7165], ["O", "18b", 0.1775, 0.4839, 0.8551]], "relaxed_in": "r²SCAN", "starting_structure": "a measured one from the Crystallography Open Database"}, "values": {"mean_charges_e": {"Ga": 2.06, "H": 0.64, "Te": 2.37, "O": -1.26}, "mean_basin_volumes_Å3": {"Ga": 6.9, "H": 1.7, "Te": 18.8, "O": 14.6}}, "ground_state": {"method": "r²SCAN", "program": "our DFT code", "energy_above_hull_meV_per_atom": 15, "magnetic_order": "none"}, "run_times": {"this_property": ["Our DFT code, r²SCAN single point with Bader charges (46 atoms, 80 k-points): 24 s on 16 vCPUs (AMD EPYC)."]}}